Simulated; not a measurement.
{"reaction": "TiCp(OMe)3 → Ti(OMe)3 + Cp", "what": "Loss of Cp from (cyclopentadienyl)trimethoxotitanium as a radical, in the gas", "ligands": {"Cp": "cyclopentadienyl", "OMe": "methoxo"}, "about": "Each species is calculated as one uncharged molecule in vacuum, in its lowest form found, whatever its form in a real solid, liquid or vapour. Molecules are chosen to fill series, and some have never been made.", "series": ["Loss of X from Ti(OMe)3X as a radical, in the gas", "Loss of Cp from TiCpZ3 as a radical, in the gas"], "method": {"program": "The DFT code, in Gaussian basis sets, with all electrons and scalar relativity (X2C).", "structures": "Shapes, conformers and spins were searched with the learned potential OrbMol-v2. The lowest few of each spin were then relaxed in PBE0-D3(BJ), which also gave the harmonic vibrations. That used x2c-TZVPPall on C and H, and the energies' basis on other atoms.", "energies": "Single points on those structures, each with a search for lower electronic states, in x2c-TZVPPall (quadruple zeta from K on) with added diffuse functions, and with no counterpoise correction. Open shells are unrestricted, and so is a singlet where that lowers it. Each species has the spin that is lowest in ωB97M-V, which is the main method. ωB97M(2) is a double hybrid. Its second-order term can fail badly for a partly filled d shell, above all in the first row.", "CCSD(T)": "On restricted Hartree–Fock orbitals, in x2c-TZVPPall, plus MP2's change on going to x2c-QZVPPall with added diffuse functions. Hf to Hg instead have cc-pwCVTZ-PP and cc-pwCVQZ-PP, with core potentials. The valence is correlated, with any shells just under it, and the rest is frozen. It isn't extrapolated to a complete basis.", "thermal_terms": "An ideal gas at 1 bar, of rigid rotors with PBE0-D3(BJ)'s unscaled harmonic vibrations. The entropy of modes under about 100 cm⁻¹ is damped by Grimme's formula. Only one conformer counts, so entropies and free energies of floppy molecules are rough. All the methods share these terms, and the spin–orbit shift.", "charges_and_bond_orders": "Intrinsic charges and spin populations come from the DFT code's own form of intrinsic atomic orbitals, and bond orders are Wiberg–Mayer indices in similar orbitals.", "spin_orbit_coupling": "Only degenerate radicals' first-order lowering is counted, from their PBE0 orbitals, or for a free atom from the DFT code's built-in PBE atom."}, "check_against_measurements": "This reaction counts as unchecked, as the check had too few cases like it. On 30 measured transition metals' bond enthalpies (nearly all to F, Cl or methyl, and none of them to Zr or Hf), ωB97M-V is off by a mean of 18 kJ/mol (4.8%), and passes the marks that were set beforehand.", "check_of_the_search": "Of 139 random reactions that were searched again, with 2.5 times the effort and other random starts, 0 of 263 species and 2 of 32 saddles came out over 4 kJ/mol lower. The largest fall in a barrier was 41 kJ/mol (13%). The reaction enthalpies moved by a mean of 0.1 kJ/mol (0.04%). That leaves out 1 whose repeat hadn't ended.", "doubts": ["Some of these results are doubtful; see the notes after them."], "products_less_reactants": {"enthalpy_at_298_K_kJ_per_mol": {"ωB97M-V": 282.5, "PBE0-D3(BJ)": 288.3, "r²SCAN-D4": 305.4, "ωB97M(2)": 310.7, "CCSD(T)": 309.9}, "agreement": "The 5 values agree on its sign. They span 28 kJ/mol, or 10% of ωB97M-V's.", "its_parts_kJ_per_mol": {"ωB97M-V electronic energy": 296.2, "spin–orbit shift": 0.0, "PBE0-D3(BJ) zero-point energy": -19.9, "heating to 298 K": 6.2}, "PBE0-D3(BJ)_entropy_at_298_K_J_per_mol_K": 228, "ωB97M-V_Gibbs_energy_at_1_bar_kJ_per_mol": {"298 K": 215, "500 K": 170, "700 K": 126}, "D3(BJ)_dispersion's_part_of_PBE0's_value_kJ_per_mol": 26.0}, "the_broken_bond_in_PBE0-D3(BJ)": {"ligand": "Cp", "binds": "by 5 of its 5 possible donor atoms", "distances_Å": {"Ti–C": [2.373, 2.377, 2.378, 2.394, 2.395]}, "sum_of_those_bonds'_orders": 1.08, "ligand's_intrinsic_charge_e": -0.35, "ligand's_Bader_charge_e": -0.45, "electronic_energy_to_part_the_unrelaxed_fragments_kJ_per_mol": 425, "their_relaxation_afterwards_kJ_per_mol": {"the rest": -107, "the ligand": -15}}, "ceilings_on_the_rate": {"method": "A rough ceiling, as no path was searched: the equilibrium constant, times the rate at which the two products would rejoin if every collision of hard spheres 5 Å across did so, and at most kT/h. A barrier to rejoining, a change of spin or the need to line up makes the real rate lower, perhaps by powers of ten. It's the forward rate alone, in the high-pressure limit, so a small molecule at a reactor's pressure can be far slower, and a surface far faster. The rates aren't checked against measurements, and an error of 10 kJ/mol changes one 8-fold at 300 °C. The methods share their entropies, whose error can be tenfold too, and isn't in the spread.", "200 °C": {"log10_of_the_rate_per_s": {"PBE0-D3(BJ)": -10.3, "r²SCAN-D4": -12.2, "ωB97M(2)": -12.7, "CCSD(T)": -12.7}, "spread_across_methods_in_powers_of_ten": 3.1, "in_ωB97M-V": {"set_by": "the products' parting", "ΔH_kJ_per_mol": 282, "log10_of_the_prefactor_of_exp(−ΔH/RT)_per_s": 21.5}}, "300 °C": {"log10_of_the_rate_per_s": {"PBE0-D3(BJ)": -4.8, "r²SCAN-D4": -6.4, "ωB97M(2)": -6.9, "CCSD(T)": -6.8}, "spread_across_methods_in_powers_of_ten": 2.6, "in_ωB97M-V": {"set_by": "the products' parting", "ΔH_kJ_per_mol": 281, "log10_of_the_prefactor_of_exp(−ΔH/RT)_per_s": 21.4}}, "400 °C": {"log10_of_the_rate_per_s": {"PBE0-D3(BJ)": -1.0, "r²SCAN-D4": -2.3, "ωB97M(2)": -2.7, "CCSD(T)": -2.7}, "spread_across_methods_in_powers_of_ten": 2.2, "in_ωB97M-V": {"set_by": "the products' parting", "ΔH_kJ_per_mol": 281, "log10_of_the_prefactor_of_exp(−ΔH/RT)_per_s": 21.2}}}, "species": [{"species": "TiCp(OMe)3", "name": "(cyclopentadienyl)trimethoxotitanium", "formula": "C8H14O3Ti", "spin": "singlet", "starts_relaxed": {"by the learned potential": 32, "by DFT, until clearly higher": 3}, "in_PBE0-D3(BJ)": {"bonds_to_the_centre": [{"ligand": "Cp", "count": 1, "binds": "by 5 of its 5 possible donor atoms", "distances_Å": {"Ti–C": [2.373, 2.377, 2.378, 2.394, 2.395]}, "sum_of_those_bonds'_orders": 1.08, "ligand's_intrinsic_charge_e": -0.35}, {"ligand": "OMe", "count": 2, "distances_Å": {"Ti–O": 1.797}, "bond_order": 0.99, "relaxed_force_constant_N_per_m": 343, "ligand's_intrinsic_charge_e": -0.34}, {"ligand": "OMe", "count": 1, "distances_Å": {"Ti–O": 1.812}, "bond_order": 0.95, "relaxed_force_constant_N_per_m": 296, "ligand's_intrinsic_charge_e": -0.37}], "angles_degrees": {"Cp–Ti–O": [114, 115], "O–Ti–O": [103, 104, 106]}, "centre's_charge_e": {"intrinsic": 1.43, "Bader": 2.19}, "dipole_moment_D": 1.84, "highest_filled_level_eV": -6.84, "orbital_gap_eV": 6.23, "zero_point_energy_kJ_per_mol": 551.2, "entropy_at_298_K_J_per_mol_K": 526, "strongest_harmonic_infrared_bands_[cm⁻¹,km/mol]": [[828, 175], [1164, 228], [1189, 263], [1200, 642], [2984, 276]], "atoms_Å": "Ti 0.000 0.000 0.000; C -1.685 -0.288 1.652; C -1.813 -1.350 0.737; C -2.171 -0.810 -0.513; C -2.291 0.590 -0.363; C -1.992 0.911 0.969; H -1.383 -0.371 2.685; H -1.613 -2.390 0.940; H -2.302 -1.366 -1.429; H -2.526 1.293 -1.147; H -1.959 1.905 1.388; C -0.161 0.617 -3.009; O 0.304 0.386 -1.728; H 0.024 1.656 -3.305; H -1.239 0.426 -3.092; H 0.353 -0.037 -3.722; C 0.858 2.223 1.946; O 0.867 1.266 0.948; H 0.134 1.983 2.735; H 0.606 3.210 1.541; H 1.848 2.292 2.409; C 1.429 -2.254 1.358; O 1.006 -1.479 0.290; H 2.120 -3.027 1.005; H 1.951 -1.648 2.109; H 0.588 -2.756 1.855"}}, {"species": "Ti(OMe)3", "name": "trimethoxotitanium", "formula": "C3H9O3Ti", "spin": "doublet", "⟨S²⟩_in_ωB97M-V": 0.752, "starts_relaxed": {"by the learned potential": 32, "by DFT, until clearly higher": 1}, "in_PBE0-D3(BJ)": {"bonds_to_the_centre": [{"ligand": "OMe", "count": 3, "distances_Å": {"Ti–O": 1.791}, "bond_order": 0.95, "relaxed_force_constant_N_per_m": 405, "ligand's_intrinsic_charge_e": -0.42}], "angles_degrees": {"O–Ti–O": [120]}, "centre's_charge_e": {"intrinsic": 1.25, "Bader": 1.92}, "centre's_intrinsic_spin_population": 1.07, "dipole_moment_D": 0.03, "highest_filled_level_eV": -5.28, "orbital_gap_eV": 4.35, "zero_point_energy_kJ_per_mol": 325.9, "entropy_at_298_K_J_per_mol_K": 468, "strongest_harmonic_infrared_bands_[cm⁻¹,km/mol]": [[206, 29], [620, 308], [1226, 1595], [3004, 346], [3072, 224]], "atoms_Å": "Ti 0.000 0.000 0.000; C -2.949 -1.004 0.613; O -1.660 -0.564 0.366; H -2.949 -1.786 1.380; H -3.402 -1.415 -0.295; H -3.578 -0.181 0.968; C 1.342 -0.716 -2.787; O 0.753 -0.405 -1.573; H 0.824 -1.552 -3.268; H 2.392 -0.996 -2.649; H 1.306 0.144 -3.464; C 1.593 1.722 2.140; O 0.903 0.973 1.202; H 1.479 2.792 1.937; H 2.661 1.483 2.119; H 1.217 1.525 3.150"}}, {"species": "Cp", "name": "cyclopentadienyl radical", "formula": "C5H5", "smiles": "[CH]1C=CC=C1", "spin": "doublet", "⟨S²⟩_in_ωB97M-V": 0.767}], "notes_on_the_results": {"doubts": ["ωB97M-V's reaction energy is 27 kJ/mol below CCSD(T)'s 324 (both electronic), so the main value is unsure."]}, "run_times": ["search over shapes, conformers and spins, with the learned potential OrbMol-v2, 3 runs (10 to 26 atoms): 20 to 173 s each on 4 vCPUs (AMD EPYC).", "PBE0-D3(BJ) relaxations and vibrations, in the DFT code (26 atoms): 368 s on 16 vCPUs (AMD EPYC).", "single points in four functionals, with PBE0's charges and bond orders, in the DFT code (26 atoms): 86 s on 16 vCPUs (AMD EPYC).", "PBE0-D3(BJ) relaxations and vibrations, in the DFT code (16 atoms): 177 s on 8 vCPUs (AMD EPYC).", "single points in four functionals, with PBE0's charges and bond orders, in the DFT code (16 atoms): 165 s on 8 vCPUs (AMD EPYC).", "PBE0-D3(BJ) relaxations and vibrations, in the DFT code (10 atoms): 28 s on 4 vCPUs (AMD EPYC).", "single points in four functionals, with PBE0's charges and bond orders, in the DFT code (10 atoms): 54 s on 4 vCPUs (AMD EPYC).", "CCSD(T) in a triple-zeta basis, and MP2 in a quadruple-zeta one, in the DFT code (26 atoms): 46 s on one H200.", "CCSD(T) in a triple-zeta basis, and MP2 in a quadruple-zeta one, in the DFT code, in which at least one calculation stopped for want of memory (16 atoms): 215 s on 16 vCPUs (AMD EPYC).", "CCSD(T) in a triple-zeta basis, and MP2 in a quadruple-zeta one, in the DFT code (16 atoms): 926 s on 32 vCPUs (AMD EPYC).", "CCSD(T) in a triple-zeta basis, and MP2 in a quadruple-zeta one, in the DFT code (10 atoms): 66 s on 8 vCPUs (AMD EPYC).", "PBE0-D3(BJ) single points of the two unrelaxed fragments, in the DFT code (16 atoms): 15 s on 8 vCPUs (AMD EPYC)."]}